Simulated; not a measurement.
{"formula": "YMg2Au4Sn", "space_group": "R-3m", "property": "relaxed structure and formation energy", "method": {"name": "r²SCAN", "program": "dft", "known_error": "On alloys and other crystals with few anions or none in our tests, it missed measured formation enthalpies by 0.05 eV per atom and volumes by 1.5% on average. Its competing phases and elements may have used any of our builds. Put on one zero, their energies agreed within 0.13 meV per atom in nine of ten, but about one magnetic run in fifty ended in another state."}, "notes": ["A learned potential took the relaxation's first steps, and DFT finished it. No distortion of lower symmetry was looked for, except any that an order of spins or orbitals brings, so the crystal may be unstable against one.", "The values with spin–orbit coupling rest on a further run, with no atom moved. All the others leave it out.", "The hull is built from a list of measured and predicted phases of these elements, in the same method. Most of those were relaxed by a learned potential and then loosely by DFT, which in a few left the potential's cell as it was.", "In our tests the cohesive energies of 22 transition metals missed by 0.4 eV per atom on average, and a compound carries its elements' errors in proportion.", "The states at the Fermi level are averaged over about 0.1 eV.", "A label such as Au1 counts that element's sites, in the structure's order.", "The formation energy is relative to hcp Y (ferromagnetic in r²SCAN, unlike the real metal; the moments lower that metal by about 40 meV per Y atom), hcp Mg, fcc Au and grey Sn.", "Our list of phases has no other structure of this formula, so none was compared.", "r²SCAN puts grey tin, the reference for Sn, about 0.1 eV per atom too far below white tin, the metal (against the real difference in Mehl et al., arXiv:2010.07168). So a metal's formation energy can be about 0.1 eV too high for each Sn atom, as our fit to measured intermetallics also finds, with a wide scatter. That changes its energy above the hull only where elemental Sn is a competing phase."], "structure": {"cell": {"a": 4.597, "c": 26.674}, "sites": [["Y", "3a", 0, 0, 0], ["Mg", "6c", 0, 0, 0.2464], ["Au", "6c", 0, 0, 0.1165], ["Au", "6c", 0, 0, 0.3877], ["Sn", "3b", 0, 0, 0.5]], "relaxed_in": "r²SCAN", "before_relaxation": {"source": "a calculated one from the Alexandria database", "space_group": "R-3m", "cell": {"a": 4.659, "c": 26.651}, "sites": [["Y", "3a", 0, 0, 0], ["Mg", "6c", 0, 0, 0.2477], ["Au", "6c", 0, 0, 0.1163], ["Au", "6c", 0, 0, 0.3855], ["Sn", "3b", 0, 0, 0.5]]}}, "values": {"formation_energy_eV_per_atom": -0.566, "energy_above_hull_meV_per_atom": 128, "cohesive_energy_eV_per_atom": 3.63, "band_gap_eV": 0.0, "states_at_fermi_level_per_eV_per_atom": 0.34, "unenhanced_sommerfeld_coefficient_mJ_per_K2_per_mol_of_atoms": 0.8, "density_g_per_cm3": 10.65, "volume_Å3_per_atom": 20.34, "magnetic_order": "none", "formation_energy_with_spin_orbit_eV_per_atom": -0.572, "band_gap_with_spin_orbit_eV": 0.0, "states_at_fermi_level_with_spin_orbit_per_eV_per_atom": 0.34, "dimensions_of_bonding": 3, "is_polar": false, "nearest_neighbours_Å": {"Mg–Au": 2.77, "Au–Sn": 2.97, "Y–Au": 3.03}, "neighbours": {"Y": "8 Au (6 at 3.03 and 2 at 3.11 Å) and 6 Mg at 3.53 Å", "Mg": "7 Au (3 at 2.77, 3 at 2.79 and 1 at 3.46 Å), 3 Sn at 3.40 Å and 3 Y at 3.53 Å", "Au1": "4 Mg (3 at 2.77 and 1 at 3.46 Å), 3 Sn at 2.97 Å, 1 Y at 3.11 Å and 3 Au at 3.13 Å", "Au2": "3 Mg at 2.79 Å, 1 Sn at 2.99 Å, 3 Y at 3.03 Å and 3 Au at 3.13 Å", "Sn": "8 Au (6 at 2.97 and 2 at 2.99 Å) and 6 Mg at 3.40 Å"}, "lowest_mixture_of_other_formulas": [{"formula": "Mg2Au3", "space_group": "I4/mmm", "share_of_atoms": 0.625, "formation_energy_eV_per_atom": -0.533, "structure_is_from": "Alexandria"}, {"formula": "YAuSn", "space_group": "F-43m", "share_of_atoms": 0.375, "formation_energy_eV_per_atom": -0.963, "structure_is_by_analogy": true}], "energy_above_that_mixture_meV_per_atom": 128}, "notes_on_the_results": {"notes": ["The YAuSn in the mixture lies 51 meV per atom below a measured form, which is in space group P6_3mc (COD 1510305).", "No lower state came from starting with parallel spins."]}, "run_times": {"relaxation_and_ground_state": ["The learned potential PET-MAD, first guess at the structure, which DFT may not use (8 atoms): 12 s on 4 vCPUs (AMD EPYC).", "r²SCAN single point, 5 runs (8 atoms): from 10 s (242 k-points, light settings) to 17 s (578 k-points) on 4 vCPUs (Intel Xeon), summing to 67 s.", "r²SCAN relaxation (8 atoms, 256 k-points, 4 steps): 19 s on 4 vCPUs (Intel Xeon).", "r²SCAN relaxation (8 atoms, 578 k-points, 5 steps): 11 s on 16 vCPUs (Intel Xeon).", "r²SCAN single point with band energies (8 atoms, 338 k-points, bands at 154 k-points): 11 s on 16 vCPUs (Intel Xeon).", "r²SCAN single point with density of states (8 atoms, 196 k-points, 1,568-point k-mesh for the density of states): 12 s on 16 vCPUs (Intel Xeon).", "r²SCAN+SOC single point with density of states (8 atoms, 196 k-points, 1,568-point k-mesh for the density of states): 45 s on 16 vCPUs (Intel Xeon).", "Together these used 28 vCPU-minutes."]}}